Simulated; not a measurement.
{"formula": "NiPt5", "space_group": "C2/m", "property": "magnetic moments under pressure", "method": {"name": "r²SCAN, from cells of slightly less and more volume with the shape and atoms relaxed, at 0 K", "program": "dft", "known_error": "In our tests of r²SCAN on three strongly magnetic metals, the net moment's fall with pressure was within 12% of the measured one in two of them, but three times too small in YFe₂, and in 29 crystals whose d ln m/d ln V was 1 or more, another meta-GGA found no magnetic order in half, and typically differed by a factor of two in the rest."}, "notes": ["The values leave out spin–orbit coupling.", "The remaining notes are on the crystal's structure and ground state.", "r²SCAN can give a metal moments that are too large, or that the real one lacks, and can choose the wrong order."], "caution": "The crystal's structure or ground state is in some doubt; see the notes after the results.", "values": {"log_moment_slope_with_log_volume": 1.48, "hydrostatic_bulk_modulus_GPa": 247}, "structure": {"cell": {"a": 4.778, "b": 8.291, "c": 4.737, "beta": 109.5}, "sites": [["Ni", "2a", 0, 0, 0], ["Pt", "2d", 0, 0.5, 0.5], ["Pt", "4g", 0, 0.334, 0], ["Pt", "4h", 0, 0.1634, 0.5]], "relaxed_in": "r²SCAN", "starting_structure": "a calculated one from the Alexandria database"}, "ground_state": {"method": "r²SCAN", "program": "dft", "energy_above_hull_meV_per_atom": 21, "magnetic_order": "ferromagnetic"}, "notes_on_the_results": {"notes": ["With 2% less and more volume (steps of 0.02 in ln V), and the shape and atoms relaxed, in the same magnetic order, the pressure changes by +5.20 and −4.67 GPa, which is a bulk modulus of 247 GPa. Each 1% of volume changes a by 0.34%, b by 0.35% and c by 0.31%, and the angles too.", "The integral of the spin density's size, which is 0.54 μB per atom, changes by −3.01% when squeezed and by +2.91% when stretched, so d ln m/d ln V is 1.48. The net moment changes by −0.087 and +0.084 μB per formula unit.", "The remaining notes are on the crystal's structure and ground state.", "Another structure of this formula, one from Alexandria in space group Cmmm, lies 21 meV per atom below the crystal."]}, "run_times": {"this_property": ["r²SCAN relaxation in a fixed cell, 9 runs (6 atoms, 972 k-points, spin-polarised): from 20 s (1 step) to 45 s (3 steps) on 16 vCPUs, summing to 5.1 min."]}}